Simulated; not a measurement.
{"formula": "AgCdInSe3", "space_group": "Cm", "property": "point defect", "of": {"defect": "F on Se's site", "site": ["Se", "2a", 0.4988, 0, 0.2459]}, "method": {"name": "r²SCAN+rVV10 supercell at one k-point, searched from several starting structures in PBEsol, corrected for its size, and set against HSE06's band edges", "program": "VASP 6.6.1, with our DFT code for the band edges and the permittivity, and pydefect 0.10.1 for the correction", "known_error": "Twenty donors' levels were 0.15 eV from measured ones on average, but the seven deeper than 0.1 eV were 0.4 off and the worst 1.4; formation energies were 0.5 eV off for Schottky and Frenkel pairs, nearly all in halides, and a like calculation of neutral oxygen vacancies was 0.8 eV off."}, "notes": ["F₂ is taken as no richer than at 1000 K and 1 bar, and all else is at 0 K.", "The remaining notes are on the crystal's structure and ground state.", "r²SCAN+rVV10 puts Cu's and Ag's filled d levels too high, so such a compound's gap is typically 0.6 to 1.1 eV too narrow, and can close."], "caution": "Some of these results are doubtful; see the notes after them.", "structure": {"cell": {"a": 14.222, "b": 4.262, "c": 6.125, "beta": 115.62}, "sites": [["Ag", "2a", 0, 0, 0], ["Cd", "2a", 0.3344, 0, 0.3319], ["In", "2a", 0.6626, 0, 0.6458], ["Se", "2a", 0.1652, 0, 0.9042], ["Se", "2a", 0.4988, 0, 0.2459], ["Se", "2a", 0.831, 0, 0.5826]], "relaxed_in": "r²SCAN+rVV10", "starting_structure": "a calculated one, made by putting other elements into a structure from the Materials Project or the Crystallography Open Database and relaxing it with the learned potential PET-OMat"}, "values": {"host_band_gap_eV": 0.74, "stable_charges": [1, 0], "transition_levels": [{"charges": "+1/0", "above_valence_band_eV": 0.73, "below_conduction_band_eV": 0.01, "kind": "shallow donor"}], "formation_energy_with_fermi_level_at_valence_band_top_eV": {"+1": 0.71, "0": 1.44, "-1": 2.59}, "formation_energy_with_fermi_level_in_mid_gap_eV": 1.08, "growth_for_these_energies": {"favours_the_defect": "most", "chemical_potentials_from_elements_at_0_K_eV": {"F": -3.41, "Se": -0.45}, "in_equilibrium_with": ["the phases into which the crystal would decompose, in its place", "elemental Ag", "solid CdSe from the Materials Project", "solid AgInSe₂ from the Materials Project", "solid InF₃ from the Materials Project", "solid CdIn₂Se₄ from the Materials Project"]}}, "ground_state": {"method": "r²SCAN+rVV10", "program": "our DFT code", "energy_above_hull_meV_per_atom": 14, "magnetic_order": "none"}, "notes_on_the_results": {"notes": ["Charges from +1 to −1 were calculated, in a supercell of 48 atoms whose images lie 10.5 Å apart. There, at one mean-value k-point, away from Γ, VASP relaxed eleven defect structures with PBEsol, and then, with r²SCAN+rVV10, the best at each charge that the defect held. A relaxation stops, often at its first step in the second functional, once it is predicted to gain under 4 meV more in the first or 8 meV in the second, and that gain is counted. One that runs out of steps may have up to 50 meV left. The size correction (after Kumagai and Oba) uses a static permittivity of 10.0 to 11.1 by axis, from our DFT code's perturbation theory with r²SCAN. That functional gives this crystal a direct gap of only 0.22 eV, so the permittivity is a rough one, from a coarse k-mesh that avoids the points of high symmetry. Of three sites it is on the one that is lowest at a charge of +1, by 0.26 and 0.28 eV in PBEsol. Its other charges were started only there, and on another site its levels may differ.", "Aligned by the mean electrostatic potential, HSE06's valence-band top lies 0.35 eV below r²SCAN+rVV10's, and its conduction-band bottom 0.23 eV above r²SCAN+rVV10's, whose gap is 0.16 eV with the supercell's settings. Unless it is said below, a deep level stays put while those edges move, so its depth changes by that edge's shift.", "The level (+1/0) is shallow: no deeper state of its electron was found by a search that began in PBEsol, and a hydrogen-like model with a calculated band mass of 0.091 free-electron masses binds it by roughly 0.011 eV. No negative state was found to be stable in the gap (though the crossing (+1/−1) lies only 0.20 eV inside the conduction band).", "At a charge of +1, it has 1 In at 2.09 Å and 1 Cd at 2.28 Å, where Se had 1 In at 2.55 Å, 2 Ag at 2.61 Å and 1 Cd at 2.61 Å (of which 2 Ag are now 3.74 Å away), and lies 0.9 Å off the site.", "At a charge of −1 it or the atoms near it can rearrange, but the best such structure that was found misses being stable by 0.41 eV where it comes nearest: it has 1 Cd at 2.15 Å and 2 Ag at 2.40 to 2.46 Å, where Se had 1 In at 2.55 Å, 2 Ag at 2.61 Å and 1 Cd at 2.61 Å (of which 1 In is now 2.89 Å away), and lies 1.2 Å off the site, and one In atom has moved 0.9 Å towards the defect's site.", "These energies put the crystal 14 meV per atom above its competing phases of other formulas, which is within the functional's error, so it is taken as level with them, which narrows the chemical potentials' range or fixes them.", "With so narrow a gap in r²SCAN the bands are far from parabolic, so the band mass is rough, and so is a shallow level's depth. Only the nearest neighbours are listed, so longer bonds may be left out."]}, "run_times": {"this_property": ["Our DFT code, r²SCAN single point, 2 runs (6 atoms): 9 s (60 k-points) and 12 s (243 k-points) on 4 vCPUs.", "Our DFT code, r²SCAN single point with band energies, 4 runs (6 atoms, 135 k-points): from 10 s (bands at 5 k-points) to 32 s (bands at 205 k-points) on 4 vCPUs, summing to 80 s.", "Our DFT code, HSE06 single point with band energies, 2 runs (6 atoms, 135 k-points): 2.5 min (bands at 1 k-point) and 3.6 min (bands at 5 k-points) on 16 vCPUs (AMD EPYC).", "Our DFT code, HSE06 single point (6 atoms, 135 k-points): 2.6 min on 16 vCPUs (AMD EPYC).", "Our DFT code, r²SCAN DFPT permittivity and Born charges with their ground state (6 atoms, 48 k-points): 3.6 min on 4 vCPUs (AMD EPYC).", "Our DFT code, r²SCAN DFPT Γ-point phonons with their ground state (6 atoms, 48 k-points): 4.3 min on 16 vCPUs (AMD EPYC).", "pydefect, finite-size charge corrections, 11 runs: 2 to 3 s each on 4 vCPUs, summing to 24 s.", "Its runs, timed or not, include those on the perfect crystal, and any on an element, but not those behind its hull of competing phases."]}}